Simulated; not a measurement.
{"formula": "TlDy2CuS4", "space_group": "Cmcm", "property": "band gap", "method": {"name": "HSE06, without phonons or spin–orbit coupling, but for the values that name the coupling", "program": "our DFT code", "known_error": "In our tests on 80 compounds of Cu or Ag, HSE06 missed the measured gap by 0.35 eV on average, and was usually too narrow."}, "notes": ["Real 4f levels can lie within the gap, and absorb light below it.", "Coordinates of k are in the reciprocal axes of the conventional cell.", "The remaining notes are on the crystal's structure and ground state.", "Dy is calculated as trivalent, with its 4f electrons held in the core, so their moment and levels are left out. Its PAW file is pslibrary's, regenerated with an added f projector that was set by agreement with VASP.", "The ground state's values with spin–orbit coupling are our DFT code's without it, plus the changes that VASP finds in r²SCAN, since our DFT code can't add it with our PAW files that hold 4f electrons in the core."], "values": {"band_gap_eV": 1.7, "gap_type": "indirect", "valence_top_at": "Γ", "conduction_bottom_at": "zone-boundary point k = (0, 1, 0)", "least_direct_gap_eV": 2.14, "least_direct_gap_at": "Γ", "band_gap_with_spin_orbit_eV": 1.68, "least_direct_gap_with_spin_orbit_eV": 2.12}, "structure": {"cell": {"a": 3.944, "b": 13.538, "c": 13.713}, "sites": [["Tl", "4c", 0, 0.1069, 0.25], ["Dy", "8f", 0, 0.3659, 0.0625], ["Cu", "4c", 0, 0.8337, 0.25], ["S", "4a", 0, 0, 0], ["S", "4c", 0, 0.4274, 0.25], ["S", "8f", 0, 0.262, 0.61]], "relaxed_in": "r²SCAN", "starting_structure": "a calculated one from the Alexandria database"}, "ground_state": {"method": "r²SCAN", "program": "our DFT code", "energy_above_hull_meV_per_atom": 0, "band_gap_eV": 1.09, "band_gap_with_spin_orbit_eV": 1.07, "magnetic_order_without_4f_moments": "none"}, "notes_on_the_results": {"notes": ["The gap with spin–orbit coupling is HSE06's, less the 0.02 eV that the coupling takes from the gap in VASP's r²SCAN on this structure. That is only an estimate. The least direct gap with it is estimated in the same way. The coupling can't be added in our DFT code, since our PAW files with 4f electrons in the core are only scalar-relativistic."]}, "run_times": {"this_property": ["Our DFT code, HSE06 single point with band energies (16 atoms, 40 k-points, bands at 2 k-points): 3.8 min on 16 vCPUs (Intel Xeon)."]}}